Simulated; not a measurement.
{"formula": "ZrNb5", "space_group": "Cmmm", "property": "orbital make-up of the electronic states", "method": {"name": "r²SCAN, with Löwdin's projections of the states", "program": "our DFT code", "known_error": "In our tests on 61 crystals, our DFT code and VASP agreed within 0.05 eV on a centre and 1 point on a share nine times in ten, but another choice of orbitals often changes a share by 10 to 60% of itself, and typically moves a centre by 0.1 eV, or by 0.3 for an early metal's d and 0.7 for a metal's p."}, "notes": ["Our DFT code projects the states on free atoms' orbitals, made orthogonal by Löwdin's method, and our own script averages over energy, so counts and shares are approximate.", "A shell's centre is the mean energy of the middle 80% of its filled states, over all its element's atoms, and its marks are the means around their 10% and 90% points. Its count includes its share of the bonds, so a formally empty shell has one too.", "Energies are from the Fermi level, and states are counted down to −17 eV. A shell may have gaps between its marks, so its centre is a mean and needn't be a level. Weight in a distant band can pull a mark far out, and the centre too.", "Densities of states are of both spins, and are converged to about 5%, except beside narrow peaks and in dips. Those at the Fermi level are averaged over about 0.1 eV, so beside a steep edge they take in its tail.", "The rest of the states lies in shells that aren't named, such as most elements' outer s, or in no orbital, as between the atoms. Most metals' empty p shells aren't projected on, so their neighbours' counts and shares take in part of that weight."], "values": {"filled_shells": {"Zr 4d": {"electrons_per_atom": 3.0, "centre_eV": -1.53, "lower_mark_eV": -3.1, "upper_mark_eV": -0.3}, "Nb 4d": {"electrons_per_atom": 4.3, "centre_eV": -1.63, "lower_mark_eV": -3.2, "upper_mark_eV": -0.3}}, "states_at_the_fermi_level_per_eV_per_atom": 1.51, "mean_states_per_eV_per_atom_in_ranges_from_the_fermi_level": {"−1.5 to 0 eV": 1.51, "−0.3 to 0 eV": 1.51, "0 to 0.3 eV": 1.32, "0 to 1.5 eV": 0.75}, "shares_at_the_fermi_level_percent": {"Nb 4d": 70, "Zr 4d": 15, "the rest": 15}, "states_at_the_fermi_level_per_eV_per_atom_of_its_element": {"Zr 4d": 1.37, "Nb 4d": 1.27}}, "structure": {"cell": {"a": 4.813, "b": 13.999, "c": 3.347}, "sites": [["Zr", "2a", 0, 0, 0], ["Nb", "2c", 0.5, 0, 0.5], ["Nb", "4i", 0, 0.3347, 0], ["Nb", "4j", 0, 0.1772, 0.5]], "relaxed_in": "r²SCAN", "starting_structure": "a calculated one from the Alexandria database"}, "ground_state": {"method": "r²SCAN", "program": "our DFT code", "energy_above_hull_meV_per_atom": 59, "magnetic_order": "none"}, "notes_on_the_results": {"notes": ["Within 1.5 eV of the Fermi level the density of states, per eV and atom and averaged over about 0.1 eV, is highest (1.91) at −1.40 eV. It stays above half of that from −1.68 to +0.42 eV, which reaches beyond those 1.5 eV. Within 1.5 eV of the Fermi level it is lowest (0.43) at +1.20 eV."]}, "run_times": {"this_property": ["Our DFT code, r²SCAN single point with density of states (6 atoms, 704 k-points, 4,500-point k-mesh for the density of states): 22 s on 16 vCPUs (AMD EPYC)."]}}